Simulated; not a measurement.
{"formula": "YSc3O6", "space_group": "P2_1/m", "property": "point defect", "of": {"defect": "Mg on Sc's site", "site": ["Sc", "2e", 0.4519, 0.25, 0.3308]}, "method": {"name": "r²SCAN supercell at one k-point, searched from several starting structures in PBEsol, relaxed in VASP, given its energies by single points in our DFT code, corrected for its size, and set against HSE06's band edges", "program": "VASP 6.6.1 for the supercells' structures, with our DFT code for their energies, our DFT code for the band edges and the permittivity, and pydefect 0.10.1 for the correction", "known_error": "Twenty-four acceptors' levels were 0.26 eV from measured ones on average, and mostly too deep, and localised holes were up to 0.8 eV too deep; formation energies were 0.5 eV off for Schottky and Frenkel pairs, nearly all in halides, and a like calculation of neutral oxygen vacancies was 0.8 eV off. All those tests but the oxygen vacancies' had VASP's energies for the supercells, and not our DFT code's. The cells weren't relaxed again in our DFT code, which would usually change the energies only slightly. A capture's relaxation and emission peak are more sensitive to that."}, "notes": ["Charges from +1 to −1 were calculated, in a supercell of 80 atoms whose images lie 10.2 Å apart. There, at one mean-value k-point, away from Γ, VASP relaxed nine defect structures with PBEsol, and then, with r²SCAN, the best at each charge that the defect held. A relaxation stops, often at its first step in the second functional, once it is predicted to gain under 4 meV more in the first or 8 meV in the second, and that gain is counted. One that runs out of steps may have up to 50 meV left. The size correction (after Kumagai and Oba) uses a static permittivity of 18 to 22 by axis. Of three sites it is on the one that is lowest at a charge of −1, by 0.09 and 0.46 eV in PBEsol. Its other charges were started only there, and on another site its levels may differ.", "The remaining notes are on the crystal's structure and ground state.", "The gap in r²SCAN is typically 20 to 30% too narrow, by our tests."], "caution": "Some of these results are doubtful; see the notes after them.", "values": {"host_band_gap_eV": 4.27, "stable_charges": [1, 0, -1], "transition_levels": [{"charges": "+1/0", "above_valence_band_eV": null, "below_conduction_band_eV": null}, {"charges": "0/-1", "above_valence_band_eV": 0.64, "below_conduction_band_eV": 3.63, "kind": "hole localised at the defect"}], "formation_energy_with_fermi_level_at_valence_band_top_eV": {"+1": null, "0": 1.5, "-1": 2.14}, "formation_energy_with_fermi_level_in_mid_gap_eV": 0.0, "growth_for_these_energies": {"favours_the_defect": "most", "chemical_potentials_from_elements_at_0_K_eV": {"Mg": -4.85, "Sc": -7.99}, "in_equilibrium_with": ["the phases into which the crystal would decompose, in its place", "O₂ gas at 1000 K and 1 bar", "solid Y₃ScO₆ (structure by analogy)", "solid MgO from the Materials Project"]}, "unpaired_electrons": {"+1": null, "0": 1, "-1": 0}, "capture_of_a_carrier": {"charge_before": 0, "captures": "electron", "zero_phonon_line_eV": 3.63, "relaxation_energy_eV": 1.18, "mean_phonon_energy_meV": 57, "huang_rhys_factor": 20.8, "classical_barrier_to_nonradiative_capture_eV": 1.27, "emission_peak_if_radiative_eV": 2.45, "emission_width_at_300_K_eV": 0.68}}, "structure": {"cell": {"a": 8.65, "b": 3.183, "c": 8.791, "beta": 108.04}, "sites": [["Y", "2e", 0.0567, 0.25, 0.1948], ["Sc", "2e", 0.1676, 0.25, 0.5907], ["Sc", "2e", 0.4519, 0.25, 0.3308], ["Sc", "2e", 0.677, 0.25, 0.0091], ["O", "2e", 0.1179, 0.25, 0.9559], ["O", "2e", 0.3975, 0.25, 0.5584], ["O", "2e", 0.465, 0.25, 0.102], ["O", "2e", 0.7219, 0.25, 0.7703], ["O", "2e", 0.7949, 0.25, 0.2573], ["O", "2e", 0.9243, 0.25, 0.5924]], "relaxed_in": "r²SCAN", "starting_structure": "a calculated one from the Alexandria database"}, "ground_state": {"method": "r²SCAN", "program": "our DFT code", "energy_above_hull_meV_per_atom": 42, "magnetic_order": "none"}, "notes_on_the_results": {"notes": ["Aligned by the mean electrostatic potential, HSE06's valence-band top lies 0.70 eV below r²SCAN's, and its conduction-band bottom 0.37 eV above r²SCAN's, whose gap is 3.20 eV with the supercell's settings. Unless it is said below, a deep level stays put while those edges move, so its depth changes by that edge's shift.", "The formation energies and levels are from single points in our DFT code with r²SCAN, at the same k-point, on the structures that VASP relaxed: the perfect cell's and the defect's at charges of +1 and −1, and also as the trapped hole distorts it. The elements' energies are our DFT code's too, as the chemical potentials are. The structures, the spins, the orbitals that decide which states count and the relaxation that follows a capture are VASP's. So are r²SCAN's own gap and band edges above, and the energy by which the perfect crystal traps a carrier, which therefore compares only roughly with the energies here.", "The level (+1/0) isn't settled, since if the localised hole comes out too deep, it comes out too near the valence band. At the level (0/−1) the hole is localised on a single O (one with 1 Mg, 2 Sc and 2 Y neighbours). Its energy is taken from the orbital that it empties, in the distorted cell with that orbital filled, since r²SCAN would spread it out, and moves with the valence-band top from r²SCAN to HSE06.", "At a charge of −1, it has 6 O at 2.05 to 2.23 Å, where Sc had 6 O at 2.05 to 2.19 Å. At a charge of +1, it has 5 O at 1.96 to 2.06 Å, where Sc had 6 O at 2.05 to 2.19 Å (of which 1 O is now 2.40 Å away), and lies 0.3 Å off the site. At a charge of 0 the defect has the localised hole. 55% of its orbital is on one O, with 21% on another O nearby. The first O's 2 bonds to Sc, of 2.14 to 2.22 Å, lengthen by between 0.13 and 0.34 Å, its bond to Mg, of 2.23 Å, hardly changes, and its 2 bonds to Y, of 2.39 Å, change by between −0.02 and +0.02 Å. The O moves 0.23 Å relative to those neighbours.", "These energies put the crystal 42 meV per atom above its competing phases of other formulas, so it is taken as level with them, which narrows the chemical potentials' range or fixes them.", "At a charge of 0 the defect can capture an electron from the conduction-band bottom, which frees 3.63 eV. The atoms then move, by 2.0 amu^½ Å in mass-weighted distance, and give 1.18 eV to phonons, so the emission peaks at 2.45 eV. Of that relaxation, 0.31 eV is the correction for the cell's size, mostly for the ions' polarisation beyond it. The motion and its forces are only those within the cell. By the forces that set off that motion, the phonons' mean energy is 57 meV, and so the Huang–Rhys factor is 21. That makes the band 0.61 eV wide at half its height in the cold, and 0.68 eV at 300 K. The two states' parabolas cross 1.3 eV up, which is the classical barrier to capture without light. Any error in HSE06's gap passes into these energies. Stiff modes rule the phonons' mean energy, so the Huang–Rhys factor is a lower bound. In our tests in GaN, this method's emission peaks were 0.15 to 0.9 eV too low.", "By this method a hole also traps itself in the perfect crystal, by 0.32 eV, so no more than the rest of its depth binds it to the defect.", "O₂ is taken as no richer than at 1000 K and 1 bar, and all else is at 0 K. With the Fermi level less than 2.13 eV below the conduction-band bottom its energy is below zero, so it would form until it had pushed the Fermi level back.", "The charge 0 is stable by only 0.13 eV, which is within this method's error, so it may not be stable at all. This Mg has no valence electron left to give once the defect's charge is −1, so at +1 the further holes are on the host's atoms, some of which may have formed a new bond. Only the nearest neighbours are listed, so longer bonds may be left out. HSE06 often makes so wide a gap too narrow, by a few tenths of an eV or, in the widest, by over 2 eV, so levels may lie further from one edge or both than is given, and one just inside the true gap may be missed. The edges' error also passes into the formation energies of charged states, and of those with a shallow or localised carrier.", "With two or more holes, this defect may have a lower structure than the search found, since two O atoms can then bond, and not every pair was tried. So the values that this is likeliest to change aren't given, and the others are for the structures that were found."]}, "run_times": {"this_property": ["Our DFT code, r²SCAN single point, 5 runs: from 11 s (20 atoms, 48 k-points) to 1.7 min (80 atoms, 1 k-point, charged cell) on 4 vCPUs (Intel Xeon), summing to 4.5 min.", "Our DFT code, HSE06 single point (20 atoms, 30 k-points): 38 s on 16 vCPUs (Intel Xeon).", "Our DFT code, r²SCAN single point with band energies (20 atoms, 84 k-points, bands at 4 k-points): 5 s on 16 vCPUs (AMD EPYC).", "Our DFT code, r²SCAN single point with band energies (20 atoms, 84 k-points, bands at 14 k-points): 69 s on 4 vCPUs (Intel Xeon).", "Our DFT code, r²SCAN DFPT Γ-point phonons, permittivity and Born charges with their ground state (20 atoms, 48 k-points, further k-points of its own for the field's response): 5 s on one H100 GPU.", "pydefect, finite-size charge corrections, 18 runs: 2 to 3 s each on 4 vCPUs, summing to 42 s.", "Its runs, timed or not, include those on the perfect crystal, and any on an element, but not those behind its hull of competing phases."]}}